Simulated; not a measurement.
{"formula": "SiC", "space_group": "F-43m", "property": "sound speeds, the Debye temperature, and rough estimates of the thermal conductivity", "method": {"name": "Christoffel's equation for sound, starting from the crystal as relaxed in vdW-DF2", "program": "VASP 6.6.1", "run_in": "vdW-DF2", "by_quantity": ["Debye temperature, longitudinal speed of sound, transverse speed of sound: vdW-DF2, from the elastic constants"], "in_general": "The elastic constants, from strained cells in the ground state's own method, give the speeds and the Debye temperature. Cahill's model gives the conductivity of a glass, and Slack's formula a rough one for the crystal, with no scattering calculated and the anharmonicity guessed from Poisson's ratio. In our test on 51 measured crystals, with r²SCAN's elastic constants, Slack's was typically off by a factor of 2.6, either way. The ground state's own program gives the stresses. Our own scripts fit the elastic constants to them, and apply the published formulas."}, "structure": {"cell": {"a": 4.424}, "sites": [["Si", "4a", 0, 0, 0], ["C", "4c", 0.25, 0.25, 0.25]], "relaxed_in": "vdW-DF2", "starting_structure": "a measured one from the Crystallography Open Database"}, "values": {"longitudinal_sound_speed_of_a_polycrystal_in_km/s": 12.01, "shear_sound_speed_of_a_polycrystal_in_km/s": 7.84, "Debye_mean_of_the_sound_speeds_in_km/s": 8.54, "highest_sound_speed_in_any_direction_in_km/s": 12.8, "lowest_sound_speed_in_any_direction_in_km/s": 6.68, "acoustic_impedance_of_a_polycrystal_in_MRayl": 37.0, "Debye_temperature_from_the_elastic_constants_in_K": 1149, "least_lattice_thermal_conductivity_at_300_K_by_Cahill's_model_in_W/(m_K)": 1.7, "lattice_thermal_conductivity_at_300_K_by_Slack's_formula_in_W/(m_K)": 435.1}, "notes_on_the_results": {"notes": ["Sound, from the elastic constants by VASP's vdW-DF2: in a polycrystal 12.01 km/s lengthwise and 7.84 in shear, from a bulk modulus of 192 GPa, a shear modulus of 189 GPa and a density of 3.08 g/cm³. Its acoustic impedance is 37.0 MRayl.", "The three waves' speeds in km/s are 11.04, 8.73 and 8.73 along a. Over all directions they range from 6.68 to 12.80.", "Debye temperature: 1149 K, from a mean speed of 8.54 km/s, which is over the single crystal's directions and weights the slowest waves most.", "Cahill's model gives 1.70 W/(m K) at 300 K for the conductivity that its lattice would have as a glass, which is roughly the least that it could have.", "Slack's formula gives 440 W/(m K) at 300 K, for 2 atoms in the primitive cell and a Grüneisen parameter of 1.05, which is only guessed from Poisson's ratio, 0.13. No scattering of phonons was calculated."]}, "run_times": {"this_calculation": ["The learned potential PET-OMat, finite-difference Hessian to precondition DFT's relaxation, 2 runs (2 atoms): 9 to 12 s each on 4 vCPUs (AMD EPYC).", "VASP, vdW-DF2 relaxation in a fixed cell for the elastic constants, 2 runs (2 atoms, 9×9×9 k-mesh, 2 steps): 19 to 22 s each on 16 vCPUs.", "Together these used 12 vCPU-minutes."]}}